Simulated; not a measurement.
{"formula": "FrLaS2", "space_group": "R-3m", "property": "spin–orbit splittings at the band edges", "method": {"name": "r²SCAN with spin–orbit coupling", "program": "dft", "known_error": "In our tests on 11 semiconductors with no atom heavier than tellurium, r²SCAN's split-off energies were typically 5% under the measured ones (in Carrier and Wei, arXiv:cond-mat/0403409), while its gaps are usually too narrow, and its spin splittings have had only one test against measurement (Sakano et al., arXiv:1205.3005)."}, "notes": ["The bands, and so the gap, were made self-consistent with spin–orbit coupling, with no atom moved.", "The crystal has an inversion, which with time reversal keeps every level twofold, so no band's spins are split.", "Coordinates of k are in the reciprocal axes of the conventional cell.", "The remaining notes are on the crystal's structure and ground state.", "Nearly all the compounds of Fr from which the hull is built are copies of like elements' compounds, so a missing competing phase is likelier than usual.", "The gap in r²SCAN+rVV10 is typically 20 to 30% too narrow, by our tests."], "structure": {"cell": {"a": 4.32, "c": 24.57}, "sites": [["Fr", "3a", 0, 0, 0], ["La", "3b", 0, 0, 0.5], ["S", "6c", 0, 0, 0.2282]], "relaxed_in": "r²SCAN+rVV10", "starting_structure": "a guess, made by putting other elements into another crystal's structure, with its cell estimated from like compounds, by learned potentials and a fit to DFT's volumes"}, "values": {"r²SCAN_gap_without_the_coupling_eV": 2.78, "r²SCAN_gap_with_the_coupling_eV": 2.75, "valence_top_at": "Γ", "conduction_bottom_at": "zone-boundary point k = (0, 0.5, 1)", "valence_spin_splitting_meV": 0, "valence_spin_splitting_coefficient_α_eV_Å": 0, "conduction_spin_splitting_meV": 0, "conduction_spin_splitting_coefficient_α_eV_Å": 0}, "ground_state": {"method": "r²SCAN+rVV10", "program": "dft", "energy_above_hull_meV_per_atom": 0, "magnetic_order": "none"}, "notes_on_the_results": {"notes": ["Without the coupling, neither edge is a threefold level that lies clear of the other bands, so no split-off energy is given."]}, "run_times": {"this_property": ["r²SCAN single point, 2 runs (4 atoms): 6 s (81 k-points) and 10 s (338 k-points) on 4 vCPUs (Intel Xeon).", "r²SCAN single point with band energies, 3 runs (4 atoms, 81 k-points): from 5 s (bands at 23 k-points) to 8 s (bands at 51 k-points) on 4 vCPUs (Intel Xeon), summing to 20 s.", "r²SCAN+SOC single point with band energies (4 atoms, 81 k-points, with a search for the band edges over many further k-points): 32 s on 16 vCPUs (Intel Xeon).", "Together these used 11 vCPU-minutes."]}}